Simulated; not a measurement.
{"formula": "Cs2I4O11", "space_group": "P2_1/c", "property": "point defect", "of": {"defect": "O vacancy", "site": ["O", "4e", 0.3975, 0.0349, 0.6078]}, "method": {"name": "HSE06 supercell at one k-point, with the atoms held where r²SCAN left them after a search in PBEsol, and corrected for its size", "program": "VASP 6.6.1, with our DFT code for the band gap and the permittivities, and pydefect 0.10.1 for the correction", "known_error": "Seven anion vacancies' levels were 0.5 eV from measured ones on average."}, "notes": ["Charges from +2 to −2 were calculated, in a supercell of 136 atoms whose images lie 14.8 Å apart. There, at one mean-value k-point, away from Γ, VASP relaxed twelve defect structures with PBEsol, and then, with r²SCAN, the best at each charge that the defect held. A relaxation stops, often at its first step in the second functional, once it is predicted to gain under 4 meV more in the first or 8 meV in the second, and that gain is counted. One that runs out of steps may have up to 50 meV left. The size correction (after Kumagai and Oba) uses a static permittivity of 9 to 34 by axis. Of three sites it is on the one that is lowest at a charge of +2, by 0.00 and 0.33 eV in PBEsol. Its other charges were started only there, and on another site its levels may differ. Of the eleven sites that O has, only three were calculated.", "Only the nearest neighbours are listed, so longer bonds may be left out.", "The remaining notes are on the crystal's structure and ground state.", "The gap in r²SCAN is typically 20 to 30% too narrow, by our tests."], "caution": "Some of these results are doubtful; see the notes after them.", "structure": {"cell": {"a": 12.818, "b": 7.474, "c": 16.241, "beta": 121.85}, "sites": [["Cs", "4e", 0.1247, 0.2459, 0.0606], ["Cs", "4e", 0.37, 0.2474, 0.4288], ["I", "4e", 0.009, 0.5166, 0.2343], ["I", "4e", 0.2324, 0.7207, 0.731], ["I", "4e", 0.27, 0.7232, 0.4953], ["I", "4e", 0.4929, 0.037, 0.738], ["O", "4e", 0.0613, 0.7455, 0.7202], ["O", "4e", 0.0776, 0.5317, 0.8936], ["O", "4e", 0.1074, 0.1147, 0.2501], ["O", "4e", 0.1583, 0.6781, 0.6033], ["O", "4e", 0.1635, 0.548, 0.4208], ["O", "4e", 0.2371, 0.5387, 0.2347], ["O", "4e", 0.3286, 0.7066, 0.9201], ["O", "4e", 0.3867, 0.1142, 0.2433], ["O", "4e", 0.3975, 0.0349, 0.6078], ["O", "4e", 0.3979, 0.5791, 0.5774], ["O", "4e", 0.4109, 0.7452, 0.7521]], "relaxed_in": "r²SCAN", "starting_structure": "a measured one from the Crystallography Open Database"}, "values": {"host_band_gap_eV": 4.33, "stable_charges": null, "transition_levels": [{"charges": "+2/0", "above_valence_band_eV": 1.86, "below_conduction_band_eV": 2.47}, {"charges": "0/-2", "above_valence_band_eV": null, "below_conduction_band_eV": null}]}, "ground_state": {"method": "r²SCAN", "program": "our DFT code", "energy_above_hull_meV_per_atom": 0, "magnetic_order": "none"}, "notes_on_the_results": {"notes": ["VASP then ran HSE06 on five of the defect's structures and on the perfect cell, with the atoms held. Those are the states that were stable in r²SCAN or might become so, and the hybrid hasn't tested any other charge. The valence-band top is the perfect cell's highest level, moved by r²SCAN's step from its k-point to the true top, and the gap of 4.3 eV is HSE06's by our DFT code. These values leave out spin–orbit coupling, which narrows the ground state's gap by 0.07 eV.", "The study in r²SCAN has these doubts. At a charge of −2, but for the move of the conduction-band bottom to HSE06's, electrons are bound hardly more deeply than in the perfect crystal, if at all, and may lie on the host. So that charge isn't counted. Whether a charge more negative than 0 is stable isn't known, since that turns on an energy that this method can't give. The hybrid ran only on its structures, so a level beside a charge of −2 isn't settled here either.", "As the Fermi level rises through the gap, the defect's charge seems to go from +2 to 0, then −2. (+2/0) lies 1.86 eV above the valence-band top and 2.47 eV below the conduction-band bottom. It takes more than one electron at once (negative U), and there the charge +1 lies 0.43 eV higher. (0/−2) isn't settled, and came out 2.52 eV above the valence-band top and 1.81 eV below the conduction-band bottom. It takes more than one electron at once (negative U), and there the charge −1 lies 0.39 eV higher.", "Counting from the valence-band top, the study from r²SCAN's energies, in the same gap, has (+2/0) at 1.90 eV; (0/−2) at 2.50 eV. Not all of that study's levels are settled.", "At a charge of +2, its nearest I (at first 1.80 Å away) moves about 0.5 Å outwards. At a charge of 0, its nearest I (at first 1.80 Å away) moves about 0.1 Å inwards. At a charge of −2, one I atom nearby moves 1.4 Å, into the empty site, and then has 1 O at 1.93 Å.", "At a charge of +2, HSE06 leaves a force of 0.8 eV/Å, net of any in the perfect cell, on an atom, so that state might gain up to some tenths of an eV by relaxing.", "HSE06 often makes so wide a gap too narrow, by a few tenths of an eV or, in the widest, by over 2 eV, so levels may lie further from one edge or both than is given, and one just inside the true gap may be missed."]}, "run_times": {"this_property": ["Our DFT code, r²SCAN single point (68 atoms, 12 k-points): 31 s on 16 vCPUs (Intel Xeon).", "Our DFT code, HSE06 single point with band energies (68 atoms, 4 k-points, bands at 2 k-points): 6.9 min on 32 vCPUs (Intel Xeon).", "Our DFT code, r²SCAN single point with band energies (68 atoms, 16 k-points, bands at 4 k-points): 35 s on 16 vCPUs (Intel Xeon).", "Our DFT code, r²SCAN DFPT Γ-point phonons, permittivity and Born charges with their ground state (68 atoms, 12 k-points, further k-points of its own for the field's response): 17 min on 16 vCPUs (Intel Xeon).", "pydefect, finite-size charge corrections, 18 runs: 2 to 4 s each on 4 vCPUs, summing to 42 s.", "Its runs, timed or not, include those on the perfect crystal, and the semilocal search for the defect's structures."]}}